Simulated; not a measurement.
{"formula": "Au5Al2", "space_group": "C2/c", "property": "electric field gradients and quadrupole couplings", "method": {"name": "r²SCAN", "program": "dft", "known_error": "These runs use's own PAW data, which differ from the ground state's."}, "notes": ["The gradients are for atoms at rest. Vzz is the tensor's principal value of largest size. A coupling is the size of eQVzz/h, for the isotope's tabulated quadrupole moment Q (Stone, IAEA, INDC(NDS)-0833, 2021). A site's number counts its element's sites in the structure's order.", "Spin–orbit coupling is left out, which can move the gradients at and beside Au. In our tests it moved some heavy elements' by next to nothing, and Bi's in Bi₂Se₃ by over half."], "caution": "Some of these results are doubtful; see the notes after them.", "values": {"sites": {"Au1": {"Vzz_1e21_V_per_m2": -9.35, "asymmetry": 0.84, "Vzz_axis": "towards a neighbouring Au", "isotope": "197Au", "quadrupole_coupling_size_MHz": 124, "highest_NQR_line_MHz": 68.8}, "Au2": {"Vzz_1e21_V_per_m2": -13.7, "asymmetry": 0.57, "Vzz_axis": "at 47° to its shortest bond (to Al)", "isotope": "197Au", "quadrupole_coupling_size_MHz": 181, "highest_NQR_line_MHz": 95.4}, "Au3": {"Vzz_1e21_V_per_m2": -12.9, "asymmetry": 0.7, "Vzz_axis": "at 36° to its shortest bond (to Al)", "isotope": "197Au", "quadrupole_coupling_size_MHz": 171, "highest_NQR_line_MHz": 92.2}, "Al": {"Vzz_1e21_V_per_m2": -1.2, "asymmetry": 0.78, "isotope": "27Al", "quadrupole_coupling_size_MHz": 4.27, "highest_NQR_line_MHz": 1.17}}}, "structure": {"cell": {"a": 13.535, "b": 6.403, "c": 6.2, "beta": 116.23}, "sites": [["Au", "4e", 0, 0.0396, 0.25], ["Au", "8f", 0.0862, 0.3421, 0.6387], ["Au", "8f", 0.2343, 0.0179, 0.4707], ["Al", "8f", 0.1249, 0.2621, 0.1046]], "relaxed_in": "r²SCAN", "starting_structure": "a calculated one from the Alexandria database"}, "ground_state": {"method": "r²SCAN", "program": "dft", "energy_above_hull_meV_per_atom": 14, "magnetic_order": "none"}, "notes_on_the_results": {"notes": ["By Löwdin's projections in the DFT code, Au1's d orbitals hold 9.66 electrons, and dxy + dx²−y² − (dxz + dyz)/2 − dz² is +0.02, with z along the axis of Vzz; Au2's d orbitals hold 9.69 electrons, and dxy + dx²−y² − (dxz + dyz)/2 − dz² is +0.06, with z along the axis of Vzz; Au3's d orbitals hold 9.66 electrons, and dxy + dx²−y² − (dxz + dyz)/2 − dz² is +0.03, with z along the axis of Vzz. These counts move charge from anions to cations, so they compare only between sites with like neighbours, and to about 0.03 electron. A positive imbalance makes Vzz more positive, but uneven p orbitals, which aren't counted, often outweigh it.", "The gradient at Au1, Au2 and Au3 is less sure than the known error says. Those of linear gold(I) were 11 to 38% too small, and those of square-planar gold(III) up to 1.9 mm/s off, most of all where the measured one is near zero.", "At Al, a coarser mesh of k-points may change the gradient by up to a quarter, or by 0.04 × 10²¹ V/m² where it is small.", "Where the asymmetry is near 1, Vzz's sign and axis say little."]}, "run_times": {"this_property": ["r²SCAN single point with electric field gradients (14 atoms, 784 k-points): 21 s on 16 vCPUs (AMD EPYC).", "r²SCAN single point with electric field gradients on a coarser k-mesh as a check (14 atoms, 384 k-points): 39 s on 4 vCPUs (Intel Xeon).", "r²SCAN single point (14 atoms, 384 k-points): 19 s on 16 vCPUs (AMD EPYC).", "Together these used 13 vCPU-minutes."]}}